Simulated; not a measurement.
{"formula": "Sr5Mn2N6", "space_group": "C2/c", "property": "relaxed structure and formation energy", "method": {"name": "r²SCAN", "program": "dft", "known_error": "On compounds other than oxides and halides in our tests, it missed measured formation enthalpies by 0.06 eV per atom and volumes by 1.6% on average. Its competing phases and elements may have used any of our builds. Put on one zero, their energies agreed within 0.13 meV per atom in nine of ten, but about one magnetic run in fifty ended in another state."}, "notes": ["A learned potential took the relaxation's first steps, and DFT finished it. No distortion of lower symmetry was looked for, except any that an order of spins or orbitals brings, so the crystal may be unstable against one.", "The hull is built from a list of measured and predicted phases of these elements, in the same method. Most of those were relaxed by a learned potential and then loosely by DFT, which in a few left the potential's cell as it was.", "In our tests the cohesive energies of 22 transition metals missed by 0.4 eV per atom on average, and a compound carries its elements' errors in proportion.", "A label such as Sr1 counts that element's sites, in the structure's order.", "The formation energy is relative to fcc Sr (ferromagnetic in r²SCAN, unlike the real metal; the moments lower that metal by about 8 meV per Sr atom), antiferromagnetic δ-Mn (lower in r²SCAN than its usual form) and N₂ molecules.", "Our list of phases has no other structure of this formula, so none was compared.", "r²SCAN can choose the wrong magnetic order, or give one to a crystal that really has none."], "caution": "Some of these results are doubtful; see the notes after them.", "structure": {"cell": {"a": 10.217, "b": 6.693, "c": 13.211, "beta": 101.85}, "sites": [["Sr", "4e", 0, 0.1236, 0.25], ["Sr", "8f", 0.0636, 0.2358, 0.9972], ["Sr", "8f", 0.1587, 0.4052, 0.7163], ["Mn", "8f", 0.2281, 0.3878, 0.4332], ["N", "8f", 0.062, 0.4546, 0.374], ["N", "8f", 0.1494, 0.0434, 0.6424], ["N", "8f", 0.2182, 0.0619, 0.4335]], "relaxed_in": "r²SCAN", "before_relaxation": {"source": "a calculated one from the Materials Project", "space_group": "C2/c", "cell": {"a": 10.282, "b": 6.629, "c": 13.419, "beta": 102.01}, "sites": [["Sr", "4e", 0, 0.1168, 0.25], ["Sr", "8f", 0.0661, 0.2368, 0.9965], ["Sr", "8f", 0.1583, 0.4082, 0.7198], ["Mn", "8f", 0.226, 0.3677, 0.4305], ["N", "8f", 0.0616, 0.4513, 0.3747], ["N", "8f", 0.1511, 0.0456, 0.6397], ["N", "8f", 0.22, 0.073, 0.4324]]}}, "values": {"formation_energy_eV_per_atom": -0.852, "energy_above_hull_meV_per_atom": 50, "cohesive_energy_eV_per_atom": 4.25, "band_gap_eV": 0.43, "gap_is_direct": false, "least_direct_gap_eV": 0.55, "density_g_per_cm3": 4.75, "volume_Å3_per_atom": 17.0, "magnetic_order": "antiferromagnetic", "kind_of_order_is_decided_in_this_method": true, "net_moment_μB_per_formula_unit": 0.0, "dimensions_of_bonding": 3, "is_polar": false, "nearest_neighbours_Å": {"Mn–N": 1.77, "Sr–N": 2.51}, "neighbours": {"Sr1": "6 N (2 at 2.55, 2 at 2.75 and 2 at 2.97 Å)", "Sr2": "6 N at 2.63 to 3.12 Å [1 more N at 3.40 Å]", "Sr3": "5 N at 2.51 to 2.65 Å", "Mn": "4 N (2 at 1.77, 1 at 1.81 and 1 at 2.18 Å) and 1 Mn at 2.53 Å [MnN₄ tetrahedron, uneven bonds, angles 101 to 118°]", "N1 and N2": "1 Mn at 1.77 to 1.81 Å and 5 Sr at 2.51 to 2.85 Å", "N3": "2 Mn at 1.77 and 2.18 Å (79° apart) and 4 Sr at 2.56 to 3.12 Å"}, "shortest_distances_of_other_pairs_Å": {"Sr–Mn": 3.13, "Sr–Sr": 3.42}, "lowest_mixture_of_other_formulas": [{"formula": "Sr3MnN3", "space_group": "P6_3/m", "share_of_atoms": 0.538, "formation_energy_eV_per_atom": -0.883, "structure_is_from": "the Materials Project"}, {"formula": "Sr2MnN3", "space_group": "P-1", "share_of_atoms": 0.462, "formation_energy_eV_per_atom": -0.923, "structure_is_by_analogy": true}], "energy_above_that_mixture_meV_per_atom": 50}, "notes_on_the_results": {"notes": ["Through its 6 N, Sr1 shares edges with 8 Sr and 2 Mn, and corners with 6 Sr (Sr–N–Sr 100 to 167°) and 4 Mn. Through its 6 N, Sr2 shares edges with 7 Sr and 2 Mn, and corners with 8 Sr (Sr–N–Sr 105 to 173°) and 4 Mn. Through its 5 N, Sr3 shares edges with 5 Sr and 2 Mn, and corners with 9 Sr (Sr–N–Sr 96 to 173°) and 2 Mn. Through its 4 N, Mn shares edges with 5 Sr and 1 Mn, and corners with 8 Sr.", "Against the structure on which the magnetic orders were first compared, the lowest one's relaxation strains the crystal by up to 2.5% and shifts atoms by up to 0.14 Å.", "The band gap is indirect, from the zone-boundary point k = (0.5, 0.5, 0) to the zone-boundary point k = (1, 0, 0). The least direct gap lies at the zone-boundary point k = (1, 0, 0). Here k is in the reciprocal axes of the conventional cell.", "Without a U, the gap in r²SCAN of a compound with moments on an open d shell can be several times too narrow."]}, "run_times": {"relaxation_and_ground_state": ["The learned potential PET-OMat, first guess at the structure, which DFT may not use (26 atoms): 13 s on 4 vCPUs (AMD EPYC).", "r²SCAN single point, 22 runs: from 10 s (26 atoms, 120 k-points, light settings) to 52 s (26 atoms, 200 k-points, spin-polarised) on 16 vCPUs (AMD EPYC), summing to 11 min.", "r²SCAN relaxation, 4 runs (spin-polarised): from 47 s (26 atoms, 100 k-points, 6 steps) to 83 s (26 atoms, 100 k-points, 8 steps) on 16 vCPUs (AMD EPYC), summing to 4.5 min.", "r²SCAN single point with band energies, 2 runs (26 atoms, 96 k-points, spin-polarised): 54 s (bands at 35 k-points) and 86 s (bands at 106 k-points) on 16 vCPUs (AMD EPYC).", "Together these used 4.7 vCPU-hours."]}}